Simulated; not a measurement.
{"formula": "FePtCu2", "space_group": "Pmm2", "property": "relaxed structure and formation energy", "method": {"name": "r²SCAN", "program": "dft", "known_error": "On magnetic metals in our tests, it missed measured formation enthalpies by 0.08 eV per atom and volumes by 2% on average. Its competing phases and elements may have used any of our builds. Put on one zero, their energies agreed within 0.13 meV per atom in nine of ten, but about one magnetic run in fifty ended in another state."}, "notes": ["A learned potential took the relaxation's first steps, and DFT finished it. No distortion of lower symmetry was looked for, except any that an order of spins or orbitals brings, so the crystal may be unstable against one.", "The values with spin–orbit coupling rest on a further run, with no atom moved and the spins started along c. All the others leave it out.", "The hull is built from a list of measured and predicted phases of these elements, in the same method. Most of those were relaxed by a learned potential and then loosely by DFT, which in a few left the potential's cell as it was.", "In our tests the cohesive energies of 22 transition metals missed by 0.4 eV per atom on average, and a compound carries its elements' errors in proportion.", "The states at the Fermi level are averaged over about 0.1 eV.", "A label such as Cu1 counts that element's sites, in the structure's order.", "The formation energy is relative to ferromagnetic bcc Fe, fcc Pt and fcc Cu.", "Our list of phases has no other structure of this formula, so none was compared.", "r²SCAN puts the magnetic metals Cr, Fe and Co too low in energy beside many of their compounds, so one that has been made can seem unstable, most of all where that element is among its competing phases. In our tests, the formation energies of CoSb, Co₂P, Zr₂Co, HfCo₂, FeGe, FeSi and Cr₃Si lay about 0.1 to 0.2 eV per atom above measured ones, but those of Pt's alloys with Cr or Fe (CrPt₃, FePt, FePt₃ and Fe₃Pt) lay about as far below.", "r²SCAN can give a metal moments that are too large, or that the real one lacks, and can choose the wrong order."], "caution": "Some of these results are doubtful; see the notes after them.", "values": {"formation_energy_eV_per_atom": -0.108, "energy_above_hull_meV_per_atom": 70, "cohesive_energy_eV_per_atom": 4.64, "band_gap_eV": 0.0, "states_at_fermi_level_per_eV_per_atom": 0.47, "unenhanced_sommerfeld_coefficient_mJ_per_K2_per_mol_of_atoms": 1.1, "density_g_per_cm3": 12.25, "volume_Å3_per_atom": 12.81, "magnetic_order": "antiferromagnetic", "kind_of_order_is_decided_in_this_method": false, "net_moment_μB_per_formula_unit": 0.0, "formation_energy_with_spin_orbit_eV_per_atom": -0.1, "band_gap_with_spin_orbit_eV": 0.0, "states_at_fermi_level_with_spin_orbit_per_eV_per_atom": 0.48, "dimensions_of_bonding": 3, "is_polar": true, "nearest_neighbours_Å": {"Fe–Cu": 2.53, "Cu–Cu": 2.55, "Fe–Pt": 2.61}, "neighbours": {"Fe": "6 Cu (1 at 2.53, 4 at 2.63 and 1 at 2.73 Å), 4 Pt at 2.61 Å and 2 Fe at 2.68 Å [cuboctahedron]", "Pt": "4 Fe at 2.61 Å, 6 Cu (1 at 2.62, 1 at 2.64 and 4 at 2.67 Å) and 2 Pt at 2.68 Å [cuboctahedron]", "Cu1": "2 Fe at 2.53 and 2.73 Å, 6 Cu (4 at 2.55 and 2 at 2.68 Å) and 4 Pt at 2.67 Å [cuboctahedron]", "Cu2": "6 Cu (4 at 2.55 and 2 at 2.68 Å), 2 Pt at 2.62 and 2.64 Å and 4 Fe at 2.63 Å [cuboctahedron]"}, "lowest_mixture_of_other_formulas": [{"formula": "PtCu7", "space_group": "Fm-3m", "share_of_atoms": 0.5, "formation_energy_eV_per_atom": -0.088, "structure_is_from": "Alexandria"}, {"formula": "Fe3Pt", "space_group": "Pm-3n", "share_of_atoms": 0.25, "formation_energy_eV_per_atom": -0.207, "structure_is_from": "Alexandria"}, {"formula": "FePt2Cu", "space_group": "I4/mmm", "share_of_atoms": 0.25, "formation_energy_eV_per_atom": -0.327, "structure_is_from": "OQMD"}], "energy_above_that_mixture_meV_per_atom": 70}, "structure": {"cell": {"a": 2.678, "b": 3.64, "c": 5.256}, "sites": [["Fe", "1a", 0, 0, 0], ["Pt", "1d", 0.5, 0.5, 0.2474], ["Cu", "1a", 0, 0, 0.5187], ["Cu", "1d", 0.5, 0.5, 0.745]], "relaxed_in": "r²SCAN", "before_relaxation": {"source": "a calculated one from the Alexandria database", "space_group": "Pmm2", "cell": {"a": 2.693, "b": 3.69, "c": 5.276}, "sites": [["Fe", "1a", 0, 0, 0], ["Pt", "1d", 0.5, 0.5, 0.2447], ["Cu", "1a", 0, 0, 0.5165], ["Cu", "1d", 0.5, 0.5, 0.7451]]}}, "notes_on_the_results": {"notes": ["The Fe₃Pt in the mixture lies 52 meV per atom below a measured form, which is in space group Pm-3m (COD 1523353).", "The magnetic order is undecided, since the lowest states are too close to rank with confidence."]}, "run_times": {"relaxation_and_ground_state": ["The learned potential PET-OMat, first guess at the structure, which DFT may not use (4 atoms): 6 s on 4 vCPUs (Intel Xeon).", "r²SCAN single point, 14 runs: from 6 s (4 atoms, 864 k-points, light settings) to 37 s (8 atoms, 432 k-points, spin-polarised, light settings) on 4 vCPUs, summing to 4.8 min.", "r²SCAN single point, 5 runs (spin-polarised): from 16 s (16 atoms, 216 k-points, light settings) to 69 s (8 atoms, 2,100 k-points) on 16 vCPUs, summing to 2.4 min.", "r²SCAN relaxation, 6 runs (spin-polarised): from 8 s (4 atoms, 700 k-points, 6 steps) to 77 s (4 atoms, 3,978 k-points, 6 steps) on 16 vCPUs (Intel Xeon), summing to 3.8 min.", "r²SCAN single point with band energies (8 atoms, 2,100 k-points, bands at 358 k-points, spin-polarised): 36 s on 16 vCPUs (AMD EPYC).", "r²SCAN single point with density of states (8 atoms, 192 k-points, 1,536-point k-mesh for the density of states, spin-polarised): 18 s on 16 vCPUs (Intel Xeon).", "r²SCAN+SOC single point with density of states (8 atoms, 192 k-points, 1,536-point k-mesh for the density of states): 41 s on 16 vCPUs (AMD EPYC).", "Together these used 2.4 vCPU-hours."]}}